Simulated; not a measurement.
{"formula": "LaZn2Ge2", "space_group": "I4/mmm", "property": "orbital make-up of the electronic states", "method": {"name": "r²SCAN, with Löwdin's projections of the states", "program": "our DFT code", "known_error": "In our tests on 61 crystals, our DFT code and VASP agreed within 0.05 eV on a centre and 1 point on a share nine times in ten, but another choice of orbitals often changes a share by 10 to 60% of itself, and typically moves a centre by 0.1 eV, or by 0.3 for an early metal's d and 0.7 for a metal's p."}, "notes": ["Our DFT code projects the states on free atoms' orbitals, made orthogonal by Löwdin's method, and our own script averages over energy, so counts and shares are approximate.", "A shell's centre is the mean energy of the middle 80% of its filled states, over all its element's atoms, and its marks are the means around their 10% and 90% points. Its count includes its share of the bonds, so a formally empty shell has one too.", "In our tests against measurement (in arXiv:1505.05245 and arXiv:2007.11150), r²SCAN put the d states of Zn and Cd 1.6 to 3.2 eV too high.", "Energies are from the Fermi level, and states are counted down to −12 eV, or −17 for La 5d, Zn 3d, Ge 4s and Ge 4p. A shell may have gaps between its marks, so its centre is a mean and needn't be a level. Weight in a distant band can pull a mark far out, and the centre too.", "Densities of states are of both spins, and are converged to about 5%, except beside narrow peaks and in dips. Those at the Fermi level are averaged over about 0.1 eV, so beside a steep edge they take in its tail.", "The rest of the states lies in shells that aren't named, such as most elements' outer s, or in no orbital, as between the atoms. Most metals' empty p shells aren't projected on, so their neighbours' counts and shares take in part of that weight.", "The d shell of La is wide enough to take in part of the neighbours' states, so its weight in the filled states and at the Fermi level can be too high.", "The f shell of La is empty in the free atom, so its count is mixed in from other states, and its weight in the filled states and at the Fermi level depends much on the projection."], "structure": {"cell": {"a": 4.478, "c": 9.974}, "sites": [["La", "2a", 0, 0, 0], ["Zn", "4e", 0, 0, 0.3788], ["Ge", "4d", 0, 0.5, 0.25]], "relaxed_in": "r²SCAN", "starting_structure": "a calculated one from the Alexandria database"}, "values": {"filled_shells": {"La 5d": {"electrons_per_atom": 2.3, "centre_eV": -2.95, "lower_mark_eV": -8.3, "upper_mark_eV": -0.7}, "La 4f": {"electrons_per_atom": 0.2, "centre_eV": -1.51, "lower_mark_eV": -5.2, "upper_mark_eV": -0.2}, "Zn 3d": {"electrons_per_atom": 9.9, "centre_eV": -7.83, "lower_mark_eV": -8.3, "upper_mark_eV": -7.3}, "Ge 4s": {"electrons_per_atom": 1.6, "centre_eV": -8.49, "lower_mark_eV": -11.0, "upper_mark_eV": -3.1}, "Ge 4p": {"electrons_per_atom": 3.2, "centre_eV": -3.2, "lower_mark_eV": -7.6, "upper_mark_eV": -0.9}}, "states_at_the_fermi_level_per_eV_per_atom": 0.28, "mean_states_per_eV_per_atom_in_ranges_from_the_fermi_level": {"−1.5 to 0 eV": 0.32, "−0.3 to 0 eV": 0.3, "0 to 0.3 eV": 0.27, "0 to 1.5 eV": 0.53}, "shares_at_the_fermi_level_percent": {"Ge 4p": 46, "La 5d": 22, "La 4f": 9, "Ge 4s": 7, "Zn 3d": 2, "the rest": 14}, "states_at_the_fermi_level_per_eV_per_atom_of_its_element": {"La 5d": 0.3, "La 4f": 0.13, "Zn 3d": 0.012, "Ge 4s": 0.051, "Ge 4p": 0.32}}, "ground_state": {"method": "r²SCAN", "program": "our DFT code", "energy_above_hull_meV_per_atom": 56, "magnetic_order": "none"}, "notes_on_the_results": {"notes": ["Within 1.5 eV of the Fermi level the density of states, per eV and atom and averaged over about 0.1 eV, is highest (1.28) at the upper end of that range. Within 1.5 eV of the Fermi level it is lowest (0.25) at +0.35 eV.", "The remaining notes are on the crystal's structure and ground state.", "Another structure of this formula, one from Alexandria in space group I4/mmm too but with its atoms arranged differently, lies 34 meV per atom below the crystal."]}, "run_times": {"this_property": ["Our DFT code, r²SCAN single point with density of states (5 atoms, 9×9×9 k-mesh, 16×16×16 k-mesh for the density of states): 60 s on 4 vCPUs (Intel Xeon)."]}}